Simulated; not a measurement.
{"formula": "CuNi3Sn2S8", "space_group": "Imm2", "property": "plasma frequency and Fermi velocity", "method": {"name": "r²SCAN", "program": "The DFT code and BoltzTraP2 26.3.1", "known_error": "In our tests on 28 metals, its plasma frequencies missed the measured ones by 13% in the median and were mostly too high, most of all in the magnets Fe and FeSn, at 1.7 and 2.6 times the measured."}, "notes": ["BoltzTraP2 interpolated the bands from 1000 irreducible k-points. The sums over the Fermi surface are at 300 K, without spin–orbit coupling. The plasma frequency is Drude's, unscreened. All electrons are taken to have one mean free path λ, which isn't calculated. Correlations that make electrons heavier are left out.", "These are the figures of the magnetic order that is given, and can change much with that order.", "The remaining notes are on the crystal's structure and ground state.", "Without a U, r²SCAN can turn an insulating sulfide or selenide with moments into a metal, as r²SCAN did GaV₄S₈ in our tests, though most such metals had no gap in HSE06 either.", "r²SCAN can give a metal moments that are too large, or that the real one lacks, and can choose the wrong order."], "caution": "The crystal's structure or ground state is in some doubt; see the notes after the results.", "structure": {"cell": {"a": 7.032, "b": 7.222, "c": 10.03}, "sites": [["Cu", "2a", 0, 0, 0], ["Ni", "2b", 0, 0.5, 0.2766], ["Ni", "4c", 0.2513, 0, 0.3866], ["Sn", "4d", 0, 0.2512, 0.6388], ["S", "4c", 0.246, 0, 0.1492], ["S", "4c", 0.258, 0, 0.6262], ["S", "4d", 0, 0.2261, 0.3853], ["S", "4d", 0, 0.274, 0.8881]], "relaxed_in": "r²SCAN", "starting_structure": "a calculated one from the Materials Project"}, "values": {"plasma_frequency_eV": 1.35, "rms_fermi_velocity_1e5_m_per_s": 1.69, "resistivity_times_mean_free_path_1e-16_ohm_m2": 49.3, "lowest_plasma_frequency_eV": 1.08, "highest_plasma_frequency_eV": 1.72, "resistivity_times_mean_free_path_along_best_axis_1e-16_ohm_m2": 32.4, "resistivity_times_mean_free_path_along_worst_axis_1e-16_ohm_m2": 68.0, "spin_polarisation_of_current_percent": 100}, "ground_state": {"method": "r²SCAN", "program": "dft", "energy_above_hull_meV_per_atom": 42, "magnetic_order": "ferrimagnetic", "kind_of_order_is_decided_in_this_method": false}, "notes_on_the_results": {"notes": ["The plasma frequency is 1.72 eV along b, 1.18 along c and 1.08 along a, with a root mean square of 1.35.", "The resistivity times λ is 32.4 × 10⁻¹⁶ Ω m² along b, 65.3 along c and 68.0 along a, with a harmonic mean of 49.3.", "The mean plasma frequency is 1.35 eV for the majority spin and 0.00 eV for the minority spin, which add in squares. In these sums the two spins have 0.45 and 0.00 states per eV and atom. With one relaxation time, the current's spin polarisation is 100%, in favour of the majority spin.", "The remaining notes are on the crystal's structure and ground state.", "The magnetic order is undecided, since the lowest states are too close to rank with confidence."]}, "run_times": {"this_property": ["r²SCAN single point with band energies, 8 runs (14 atoms, 384 k-points, spin-polarised): from 56 s (bands at 58 k-points) to 3.6 min (bands at 500 k-points) on 16 vCPUs, summing to 16 min.", "BoltzTraP2, band interpolation and Boltzmann transport, 4 runs (14 atoms, 12 bands): from 3 s (58 irreducible k-points) to 7 s (1,000 irreducible k-points) on 4 vCPUs (Intel Xeon), summing to 16 s.", "Together these used 4.2 vCPU-hours."]}}